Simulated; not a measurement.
{"subject": "A step of wet etching: the Si–O bond of Si(OSiH₃)(OH)F–OSiH₃, attacked in water by H₃PO₄ with H₃O⁺, with 3 further water molecules", "context": "The cluster is a free molecule that stands for one site of SiO₂, with no lattice to hold it. The etchant is met in hot phosphoric acid. Clusters and etchants are crossed systematically, so this needn't be a workable etch, and one step's rate isn't a film's etch rate.", "cluster_smiles": "O[Si:1](F)(O[SiH3])[O:2][SiH3]", "etchant_smiles": "[OH:3]P(O)(O)=O.[OH3+]", "numbered_atoms": "1 is the centre, 2 leaves it, and 3 or an atom like it attacks. Protons on N, O, S and halogens are free to move, so the names are of the starting forms.", "total_charge": 1, "method": {"search": "A learned potential (OrbMol-v2), with a correction for the solvent that we fitted to DFT, searched at random for the complexes, intermediates and saddles, with protons passing directly or by way of the other molecules. It kept only paths on which the named etchant breaks the named bond, though a water may bind the centre too, and which leave the cluster's other bonds whole. So an attack by another of the molecules, on another bond or on a capping group may be faster. Most of that search ran on a quicker network that we taught to copy the potential, which then refined the lowest. All structures are closed shells, so no path by way of radicals, or of the solid's own electrons and holes, was searched.", "structures_and_vibrations": "B3LYP-D4 in PySCF, in a C-PCM continuum of water with SMD's radii (but at least 2 Å for metals), then converged the lowest candidates, followed each saddle downhill to both its ends by relaxations in short steps, and gave the vibrations, by differences of its forces. Its basis is def2-SVP on H to F, and def2-TZVP on heavier atoms without the main groups' f functions, with diffuse functions on N, chalcogens and halogens. Every structure, vibration and energy here is from DFT or beyond. ", "energies": "Final energies are single points by PySCF, in the def2-TZVPD basis with density fitting, in SMD's continuum of water at 25 °C, with SMD18's radii for Br and I and at least 2 Å for each metal. Elements past Kr have def2's scalar-relativistic core potentials, and there is no other relativity, no spin–orbit coupling and no counterpoise correction. The second continuum is C-PCM, with 1.2 times the van der Waals radii (1.32 Å for H, and at least 2.4 Å for metals) and no surface tensions. The values in a vacuum are on the same structures. There most ions with two or more negative charges don't bind their last electrons, which only the basis holds in. CCSD(T) is a composite estimate of its basis limit in a vacuum, with ωB97M-V's solvation energy added: Hartree–Fock in quadruple zeta, MP2's correlation extrapolated from triple and quadruple zeta (both by PySCF), and Psi4's DLPNO-CCSD(T) less its local MP2 in triple zeta, with its normal cut-offs, but for a tight one on pairs and looser ones on triples. The bases are jun-cc-pV(n+d)Z for H, B to F and Al to Cl, cc-pwCVnZ for the d block, and aug-cc-pwCVnZ less its highest diffuse shell for the heavier p block, with core potentials from Cu on. The d block's outer cores and the heavier p block's d shells are correlated, and other cores are frozen. On 14 small reactions of ours, the local approximation was 0.014 eV (0.6% of their mean size) from canonical CCSD(T) on average, and at most 0.04 eV (3%), and bound every complex a little too weakly.", "charges_and_bond_orders": "Charges, Wiberg's bond orders (both in intrinsic atomic orbitals) and frontier levels are ωB97M-V's in SMD. Atoms are numbered by their lines in that point's own structure, and angles are in degrees.", "free_energies": "A free energy adds to each method's energy the zero-point and thermal terms of a rigid rotor and harmonic oscillator, with Grimme's free-rotor entropy for soft modes, at 1 mol/L. Each state is the lowest arrangement that was found for it, with no symmetry number or entropy of conformers, so values are for one bond. Changes of conformer and of hydrogen bonds, the moves of protons away from an intermediate's centre or within the reactants' and products' complexes, and a metal's uptake of water are all taken to be fast.", "barriers_and_rates": "The barrier is the largest rise in free energy along the path, from the separate reactants, their complex, or any intermediate that is reached before that rise's top. B3LYP-D4, with estimated thermal terms, judges which minima off the path are so reached. But where such a minimum seemed deep enough to raise the barrier, and its way in lay within about 30 kJ/mol of that top, ωB97M-V at 25 °C settles it for all methods. Every method's barrier is along the path that is lowest by ωB97M-V, which needn't be its own lowest. Rates are Eyring's, with no tunnelling or recrossing. The continuum is that of pure water at 25 °C at every temperature, which is a rough stand-in for a hot or concentrated bath, and its own entropy is counted in the energy. Bringing molecules together costs a gas's entropy here, so a barrier from the separate reactants probably grows too fast with temperature, by roughly 15 kJ/mol in 100 K, and these rates give no reliable activation energy."}, "known_errors": "These calculations missed their check against measurements, in every method. On 31 measured rates of molecules in water, ωB97M-V's barriers are 13 kJ/mol (17%) off on average, which is over a hundredfold in rate. It orders 49 of 53 clearly different pairs of molecules' rates rightly, but its differences are about as far off as the measured ones are large. Against 19 etch rates of Si, Ge and their compounds, each taken as one site's barrier, it's 27 kJ/mol (30%) off, and orders only 16 of 21 clear pairs rightly, so it doesn't predict selectivities. Its 22 activation energies are 30 kJ/mol (51%) too low on average. No molecule tested an oxidation, fluoride's attack on Si, or any bond of Si or Ge but Si–O, and nothing tested HfO₂, ZrO₂, a low-k film or any III–V compound but AlN. For Si–O bonds, ωB97M-V's barriers are 13 kJ/mol (19%) too high on average for four methylsiloxanes with H₃O⁺ and OH⁻, but 30 (30%) too low against six etch rates of silica. In our own tests, three new searches in place of the one, with an earlier and less thorough way of following them up, moved 102 barriers by 4 kJ/mol (6%) on average, 13 of them by over 10, and by at most 26. Converging and vibrating the structures again in a triple-zeta basis on every atom moved 21 smaller cases' barriers by 1.2 kJ/mol (1.4%) on average, and by at most 4. The forces leave out the grid's response. Adding it, on a finer grid, moved 34 structures' free energies by 0.3 kJ/mol on average (0.4% of a typical barrier), and by at most 3.", "separate_reactants": {"about": "The zero of every level is the cluster alone at 1 mol/L, and the etchant together with its waters at 1 mol/L, each in the continuum. That leaves out the coming together of H₃PO₄ and H₃O⁺ from a dilute bath, whose free energy is +10 kJ/mol by ωB97M-V at 1 mol/L, from three waters round each. The etchant's waters are arranged as in a further search, for forms with fewer hydrogen bonds, whose softer vibrations lower the free energy. ", "cluster": {"centre": "Si2", "centre's_charge": 2.02, "centre's_neighbours": [{"atoms": "Si2–O6", "group": "O(Si), which leaves", "length_ang": 1.603, "bond_order": 0.75, "charge": -1.02, "hydrogen_bonds_accepted": 0}, {"atoms": "Si2–O1", "group": "OH", "length_ang": 1.622, "bond_order": 0.77, "charge": -0.91, "hydrogen_bonds_accepted": 0, "angle_from_the_leaving_atom": 109}, {"atoms": "Si2–F3", "group": "F", "length_ang": 1.608, "bond_order": 0.62, "charge": -0.58, "hydrogen_bonds_accepted": 0, "angle_from_the_leaving_atom": 107}, {"atoms": "Si2–O4", "group": "O(Si)", "length_ang": 1.606, "bond_order": 0.75, "charge": -1.02, "hydrogen_bonds_accepted": 0, "angle_from_the_leaving_atom": 113}], "highest_filled_eV": -11.228, "lowest_empty_eV": 0.647}, "etchant_with_its_waters": {"molecules": "H₄PO₄⁺ + 4 H₂O", "highest_filled_eV": -12.009, "imaginary_modes_counted_as_real_per_cm": ["22i"]}}, "mechanism": "associative: the centre takes a new group, and the bond breaks afterwards", "lowest_path_found": [{"point": "the reactants' complex", "molecules": "Si₃H₇O₃F + H₃PO₄ + H₃O⁺ + 3 H₂O", "free_energy_at_25_C_kJ_per_mol": {"ωB97M-V": 41.2, "PBE0-D3(BJ)": 36.3, "r²SCAN-D4": 37.0, "LC-ωPBE-D3(BJ)": 43.6, "ωB97M-V in C-PCM": 59.4}, "energy_without_thermal_terms_by_ωB97M-V_kJ_per_mol": -59.2, "centre": "Si2", "centre's_charge": 2.01, "centre's_neighbours": [{"atoms": "Si2–O6", "group": "O(Si), which leaves", "length_ang": 1.606, "bond_order": 0.75, "charge": -1.01, "hydrogen_bonds_accepted": 0}, {"atoms": "Si2–O1", "group": "OH", "length_ang": 1.625, "bond_order": 0.75, "charge": -0.88, "hydrogen_bonds_accepted": 1, "angle_from_the_leaving_atom": 110}, {"atoms": "Si2–F3", "group": "F", "length_ang": 1.61, "bond_order": 0.62, "charge": -0.58, "hydrogen_bonds_accepted": 0, "angle_from_the_leaving_atom": 106}, {"atoms": "Si2–O4", "group": "O(Si)", "length_ang": 1.598, "bond_order": 0.76, "charge": -1.01, "hydrogen_bonds_accepted": 0, "angle_from_the_leaving_atom": 114}]}, {"point": "saddle 1", "what": "Between the two ends of its descents, Si2–O11 forms.", "unstable_mode_per_cm": "95i", "that_mode_mostly_changes": ["Si2–O11"], "free_energy_at_25_C_kJ_per_mol": {"ωB97M-V": 55.4, "PBE0-D3(BJ)": 57.2, "r²SCAN-D4": 54.3, "LC-ωPBE-D3(BJ)": 59.6, "ωB97M-V in C-PCM": 69.8}, "energy_without_thermal_terms_by_ωB97M-V_kJ_per_mol": -47.9, "centre": "Si2", "centre's_charge": 1.94, "centre's_neighbours": [{"atoms": "Si2–O6", "group": "O(Si), which leaves", "length_ang": 1.64, "bond_order": 0.7, "charge": -1.02, "hydrogen_bonds_accepted": 0}, {"atoms": "Si2–O1", "group": "OH", "length_ang": 1.656, "bond_order": 0.71, "charge": -0.86, "hydrogen_bonds_accepted": 1, "angle_from_the_leaving_atom": 117}, {"atoms": "Si2–F3", "group": "F", "length_ang": 1.656, "bond_order": 0.56, "charge": -0.61, "hydrogen_bonds_accepted": 0, "angle_from_the_leaving_atom": 98}, {"atoms": "Si2–O4", "group": "O(Si)", "length_ang": 1.618, "bond_order": 0.75, "charge": -1.01, "hydrogen_bonds_accepted": 0, "angle_from_the_leaving_atom": 117}, {"atoms": "Si2–O11", "group": "O(P)", "length_ang": 2.199, "bond_order": 0.23, "charge": -0.97, "hydrogen_bonds_accepted": 1, "angle_from_the_leaving_atom": 84}]}, {"point": "intermediate 1", "what": "an adduct", "molecules": "Si₃H₉PO₇F⁻ + 2 H₃O⁺ + 2 H₂O", "free_energy_at_25_C_kJ_per_mol": {"ωB97M-V": 51.6, "PBE0-D3(BJ)": 48.5, "r²SCAN-D4": 46.8, "LC-ωPBE-D3(BJ)": 50.4, "ωB97M-V in C-PCM": 74.6}, "energy_without_thermal_terms_by_ωB97M-V_kJ_per_mol": -52.1, "centre": "Si2", "centre's_charge": 1.92, "centre's_neighbours": [{"atoms": "Si2–O6", "group": "O(Si), which leaves", "length_ang": 1.649, "bond_order": 0.7, "charge": -1.02, "hydrogen_bonds_accepted": 0}, {"atoms": "Si2–O1", "group": "OH", "length_ang": 1.687, "bond_order": 0.66, "charge": -0.83, "hydrogen_bonds_accepted": 1, "angle_from_the_leaving_atom": 121}, {"atoms": "Si2–F3", "group": "F", "length_ang": 1.708, "bond_order": 0.5, "charge": -0.63, "hydrogen_bonds_accepted": 0, "angle_from_the_leaving_atom": 92}, {"atoms": "Si2–O4", "group": "O(Si)", "length_ang": 1.674, "bond_order": 0.66, "charge": -1.01, "hydrogen_bonds_accepted": 1, "angle_from_the_leaving_atom": 118}, {"atoms": "Si2–O11", "group": "O(P)", "length_ang": 1.822, "bond_order": 0.46, "charge": -0.97, "hydrogen_bonds_accepted": 0, "angle_from_the_leaving_atom": 90}]}, {"point": "saddle 2", "what": "Between the two ends of its descents, H28 moves from O13 to O6.", "unstable_mode_per_cm": "407i", "that_mode_mostly_changes": ["O6–H28", "O13–H28"], "free_energy_at_25_C_kJ_per_mol": {"ωB97M-V": 74.9, "PBE0-D3(BJ)": 71.3, "r²SCAN-D4": 66.3, "LC-ωPBE-D3(BJ)": 77.0, "ωB97M-V in C-PCM": 96.9}, "energy_without_thermal_terms_by_ωB97M-V_kJ_per_mol": -28.2, "centre": "Si2", "centre's_charge": 1.92, "centre's_neighbours": [{"atoms": "Si2–O6", "group": "O(Si), which leaves", "length_ang": 1.795, "bond_order": 0.49, "charge": -0.92, "hydrogen_bonds_accepted": 1}, {"atoms": "Si2–O1", "group": "OH", "length_ang": 1.662, "bond_order": 0.72, "charge": -0.87, "hydrogen_bonds_accepted": 1, "angle_from_the_leaving_atom": 90}, {"atoms": "Si2–F3", "group": "F", "length_ang": 1.642, "bond_order": 0.58, "charge": -0.58, "hydrogen_bonds_accepted": 1, "angle_from_the_leaving_atom": 89}, {"atoms": "Si2–O4", "group": "O(Si)", "length_ang": 1.642, "bond_order": 0.69, "charge": -1.01, "hydrogen_bonds_accepted": 0, "angle_from_the_leaving_atom": 89}, {"atoms": "Si2–O11", "group": "O(P)", "length_ang": 1.811, "bond_order": 0.49, "charge": -0.96, "hydrogen_bonds_accepted": 0, "angle_from_the_leaving_atom": 176}], "other_changing_bonds": [{"atoms": "O6–H28", "length_ang": 1.251, "bond_order": 0.37}, {"atoms": "O13–H28", "length_ang": 1.17, "bond_order": 0.46}]}, {"point": "intermediate 2", "what": "an adduct", "molecules": "Si₃H₁₀PO₇F + H₃O⁺ + 3 H₂O", "free_energy_at_25_C_kJ_per_mol": {"ωB97M-V": 71.6, "PBE0-D3(BJ)": 71.3, "r²SCAN-D4": 70.1, "LC-ωPBE-D3(BJ)": 71.8, "ωB97M-V in C-PCM": 84.8}, "energy_without_thermal_terms_by_ωB97M-V_kJ_per_mol": -28.7, "centre": "Si2", "centre's_charge": 1.94, "centre's_neighbours": [{"atoms": "Si2–O6", "group": "OH(Si), which leaves", "length_ang": 1.981, "bond_order": 0.33, "charge": -0.83, "hydrogen_bonds_accepted": 0}, {"atoms": "Si2–O1", "group": "OH", "length_ang": 1.642, "bond_order": 0.75, "charge": -0.88, "hydrogen_bonds_accepted": 0, "angle_from_the_leaving_atom": 82}, {"atoms": "Si2–F3", "group": "F", "length_ang": 1.662, "bond_order": 0.55, "charge": -0.62, "hydrogen_bonds_accepted": 0, "angle_from_the_leaving_atom": 178}, {"atoms": "Si2–O4", "group": "O(Si)", "length_ang": 1.647, "bond_order": 0.69, "charge": -1.0, "hydrogen_bonds_accepted": 1, "angle_from_the_leaving_atom": 88}, {"atoms": "Si2–O12", "group": "O(P)", "length_ang": 1.673, "bond_order": 0.62, "charge": -0.97, "hydrogen_bonds_accepted": 0, "angle_from_the_leaving_atom": 85}]}, {"point": "saddle 3", "what": "Between the two ends of its descents, Si2–O6 breaks.", "unstable_mode_per_cm": "103i", "that_mode_mostly_changes": ["Si2–O6"], "free_energy_at_25_C_kJ_per_mol": {"ωB97M-V": 70.9, "PBE0-D3(BJ)": 71.6, "r²SCAN-D4": 70.6, "LC-ωPBE-D3(BJ)": 73.7, "ωB97M-V in C-PCM": 83.9}, "energy_without_thermal_terms_by_ωB97M-V_kJ_per_mol": -26.3, "note": "By ωB97M-V, with the thermal terms, it lies under a neighbouring minimum, and so is no barrier from that side.", "centre": "Si2", "centre's_charge": 1.97, "centre's_neighbours": [{"atoms": "Si2–O6", "group": "OH(Si), which leaves", "length_ang": 2.282, "bond_order": 0.19, "charge": -0.86, "hydrogen_bonds_accepted": 0}, {"atoms": "Si2–O1", "group": "OH", "length_ang": 1.627, "bond_order": 0.77, "charge": -0.88, "hydrogen_bonds_accepted": 0, "angle_from_the_leaving_atom": 78}, {"atoms": "Si2–F3", "group": "F", "length_ang": 1.635, "bond_order": 0.59, "charge": -0.6, "hydrogen_bonds_accepted": 0, "angle_from_the_leaving_atom": 178}, {"atoms": "Si2–O4", "group": "O(Si)", "length_ang": 1.628, "bond_order": 0.72, "charge": -1.0, "hydrogen_bonds_accepted": 1, "angle_from_the_leaving_atom": 83}, {"atoms": "Si2–O12", "group": "O(P)", "length_ang": 1.65, "bond_order": 0.65, "charge": -0.96, "hydrogen_bonds_accepted": 0, "angle_from_the_leaving_atom": 82}]}, {"point": "the products' complex", "molecules": "Si₂H₆PO₆F + SiH₄O + H₃O⁺ + 3 H₂O", "free_energy_at_25_C_kJ_per_mol": {"ωB97M-V": 44.0, "PBE0-D3(BJ)": 36.0, "r²SCAN-D4": 40.4, "LC-ωPBE-D3(BJ)": 41.7, "ωB97M-V in C-PCM": 62.4}, "energy_without_thermal_terms_by_ωB97M-V_kJ_per_mol": -48.3, "centre": "Si2", "centre's_charge": 2.01, "centre's_neighbours": [{"atoms": "Si2–O6", "group": "OH(Si), which leaves", "length_ang": 3.979, "bond_order": 0, "charge": -0.86, "hydrogen_bonds_accepted": 1}, {"atoms": "Si2–O1", "group": "OH", "length_ang": 1.606, "bond_order": 0.82, "charge": -0.92, "hydrogen_bonds_accepted": 0}, {"atoms": "Si2–F3", "group": "F", "length_ang": 1.597, "bond_order": 0.64, "charge": -0.57, "hydrogen_bonds_accepted": 0}, {"atoms": "Si2–O4", "group": "O(Si)", "length_ang": 1.595, "bond_order": 0.77, "charge": -1.01, "hydrogen_bonds_accepted": 0}, {"atoms": "Si2–O12", "group": "O(P)", "length_ang": 1.642, "bond_order": 0.67, "charge": -0.97, "hydrogen_bonds_accepted": 0}]}], "barrier": {"at_25_C_kJ_per_mol": {"ωB97M-V": 74.9, "PBE0-D3(BJ)": 71.6, "r²SCAN-D4": 70.6, "LC-ωPBE-D3(BJ)": 77.0, "ωB97M-V in C-PCM": 96.9}, "range_over_the_methods_kJ_per_mol": 26.3, "that_range_as_percent_of_ωB97M-V's_barrier": 35, "by_ωB97M-V_it_runs": "from the separate reactants to saddle 2", "its_parts_by_ωB97M-V_kJ_per_mol": {"energy_in_a_vacuum": 7.1, "the_continuum": -35.3, "zero_point_energy": 25.0, "thermal_enthalpy": -13.4, "minus_T_times_entropy": 91.4}, "the_same_rise_by_the_structures'_B3LYP-D4_kJ_per_mol": 69.6}, "rates": [{"celsius": 25, "barrier_by_ωB97M-V_kJ_per_mol": 74.9, "log10_of_the_rate_per_second_with_1_mol_per_L_of_etchant_with_its_parts_together": {"ωB97M-V": -0.3, "PBE0-D3(BJ)": 0.2, "r²SCAN-D4": 0.4, "LC-ωPBE-D3(BJ)": -0.7, "ωB97M-V in C-PCM": -4.2}}, {"celsius": 80, "barrier_by_ωB97M-V_kJ_per_mol": 90.0, "log10_of_the_rate_per_second_with_1_mol_per_L_of_etchant_with_its_parts_together": {"ωB97M-V": -0.4, "PBE0-D3(BJ)": 0.1, "r²SCAN-D4": 0.4, "LC-ωPBE-D3(BJ)": -0.8, "ωB97M-V in C-PCM": -3.7}}, {"celsius": 160, "barrier_by_ωB97M-V_kJ_per_mol": 111.8, "log10_of_the_rate_per_second_with_1_mol_per_L_of_etchant_with_its_parts_together": {"ωB97M-V": -0.5, "PBE0-D3(BJ)": -0.1, "r²SCAN-D4": 0.4, "LC-ωPBE-D3(BJ)": -0.8, "ωB97M-V in C-PCM": -3.2}}], "net_reaction": {"about": "That bond's reaction with the neutral reagent, between separate molecules in the continuum with no explicit water, each at 1 mol/L but for water, which is pure. Against eight measured equilibria, ωB97M-V's net reactions are 28 kJ/mol (109%) too favourable for the four in which HF replaces a borate's OH, and 6 (47%) off on average for the rest.", "smiles": "O=P(O)(O)O + O[Si](F)(O[SiH3])O[SiH3] >> O=P(O)(O)O[Si](O)(F)O[SiH3] + O[SiH3]", "free_energy_at_25_C_kJ_per_mol": {"ωB97M-V": 14.8, "PBE0-D3(BJ)": 15.1, "r²SCAN-D4": 15.4, "LC-ωPBE-D3(BJ)": 14.2, "CCSD(T)": 16.3, "ωB97M-V in C-PCM": 18.2}, "energy_without_thermal_terms_by_ωB97M-V_kJ_per_mol": 8.7}, "other_saddles_or_held_points": {"about": "These are the structures' own B3LYP-D4 energies, with no thermal terms, above the reactants' complex. None is on the paths above.", "list": [{"between": ["the reactants' complex", "an adduct"], "is_a_saddle": true, "energy_kJ_per_mol": 59.6, "changing_bonds_ang": ["Si–O 2.34"]}, {"between": ["intermediate 2", "an adduct"], "is_a_saddle": true, "energy_kJ_per_mol": 69.8, "changing_bonds_ang": ["O–H 1.51", "O–H 1.44", "O–H 1.07", "O–H 1.04"]}, {"between": ["the products' complex", "intermediate 1"], "is_a_saddle": true, "energy_kJ_per_mol": 85.1, "changing_bonds_ang": ["Si–O 1.92", "O–H 1.16", "O–H 1.26", "O–H 1.45", "O–H 1.06"]}]}, "starts_in_the_search": 10409, "series": ["Si(OSiH₃)–OSiH₃, with OH or F on the centre, in which what changes is the number of F groups on the centre", "Si(OSiH₃)(OH)F–OSiH₃ with each etchant"], "structures_ang": {"the separate cluster": ["O -0.036 1.935 1.683", "Si -0.696 0.693 0.876", "F -2.232 0.541 1.327", "O 0.033 -0.699 1.204", "Si 0.593 -2.206 0.819", "O -0.705 1.048 -0.687", "Si 0.006 1.162 -2.175", "H 0.151 1.854 2.631", "H -0.295 -3.216 1.436", "H 1.966 -2.336 1.355", "H 0.599 -2.362 -0.654", "H 0.377 2.574 -2.418", "H -0.974 0.709 -3.186", "H 1.213 0.304 -2.208"], "the reactants' complex": ["O 0.996 1.007 1.530", "Si -0.420 1.804 1.498", "F -0.361 2.904 2.671", "O -1.659 0.848 1.823", "Si -3.106 0.067 1.725", "O -0.554 2.622 0.123", "Si -1.486 3.135 -1.142", "O -1.688 -2.416 -1.872", "P -0.609 -1.864 -0.853", "O 0.752 -2.416 -1.412", "O -0.889 -2.218 0.559", "O -0.648 -0.321 -1.101", "O 2.781 -1.883 0.195", "O 1.283 0.702 -2.591", "O 2.689 0.629 -0.387", "O 1.073 -1.497 2.245", "H 1.023 0.071 1.908", "H -3.394 -0.302 0.323", "H -4.160 0.985 2.220", "H -3.052 -1.134 2.585", "H -0.753 2.869 -2.399", "H -1.723 4.588 -0.993", "H -2.775 2.405 -1.132", "H -1.910 -3.358 -1.768", "H 1.555 -2.276 -0.821", "H 1.613 0.150 -3.320", "H 0.034 0.049 -1.734", "H 1.099 1.575 -2.976", "H 3.577 -2.435 0.252", "H 2.347 -1.882 1.086", "H 2.206 0.698 -1.273", "H 2.856 -0.362 -0.215", "H 2.025 0.896 0.336", "H 0.285 -1.847 1.750", "H 0.992 -1.793 3.164"], "saddle 1": ["O -1.619 1.469 0.429", "Si -1.453 0.399 1.682", "F -2.880 0.765 2.438", "O -0.460 0.736 2.915", "Si 1.111 0.623 3.417", "O -1.756 -1.182 1.370", "Si -3.138 -2.065 1.095", "O 0.762 -2.518 0.887", "P 0.828 -1.276 -0.074", "O 2.320 -1.300 -0.508", "O 0.424 0.001 0.608", "O -0.063 -1.593 -1.315", "O -1.251 0.575 -2.097", "O 1.054 1.649 -2.676", "O 2.754 -0.368 -2.918", "O 1.618 2.297 -0.314", "H -2.396 2.047 0.504", "H 1.110 0.999 4.850", "H 1.974 1.561 2.666", "H 1.612 -0.762 3.275", "H -2.705 -3.355 0.517", "H -4.009 -1.337 0.143", "H -3.860 -2.293 2.367", "H -0.046 -2.510 1.438", "H 2.524 -0.952 -1.435", "H 1.683 0.886 -2.860", "H -0.589 -0.806 -1.683", "H 0.127 1.256 -2.577", "H -2.049 0.586 -2.648", "H -1.487 0.970 -1.217", "H 1.304 1.998 -1.718", "H 3.667 -0.081 -3.093", "H 2.551 -1.027 -3.605", "H 1.198 1.526 0.137", "H 1.139 3.080 0.003"], "intermediate 1": ["O 0.644 1.407 1.447", "Si -0.733 0.467 1.701", "F -1.033 1.306 3.158", "O -0.644 -0.992 2.516", "Si -0.686 -1.340 4.142", "O -2.188 0.921 1.075", "Si -3.038 0.627 -0.307", "O 1.770 -1.832 0.266", "P 0.290 -1.719 -0.254", "O 0.193 -1.991 -1.725", "O -0.307 -0.364 0.137", "O -0.468 -2.847 0.549", "O 0.151 1.973 -2.663", "O -0.600 -0.412 -3.418", "O 3.459 -0.279 -1.075", "O 1.908 1.803 -0.703", "H 0.803 2.091 2.116", "H 0.403 -0.640 4.860", "H -0.481 -2.804 4.239", "H -1.998 -0.988 4.732", "H -2.404 1.281 -1.475", "H -4.387 1.208 -0.106", "H -3.171 -0.827 -0.566", "H 2.440 -1.276 -0.228", "H -0.275 -1.104 -2.649", "H -0.330 0.527 -3.143", "H -0.696 -2.496 1.443", "H -1.573 -0.433 -3.462", "H 0.493 2.505 -3.402", "H -0.631 2.454 -2.337", "H 2.519 1.020 -0.881", "H 3.585 -0.551 -1.999", "H 4.352 -0.181 -0.703", "H 1.385 1.621 0.174", "H 1.245 1.867 -1.460"], "saddle 2": ["O 1.373 -0.169 0.290", "Si -0.149 -0.810 0.479", "F -1.299 -0.316 -0.584", "O -0.509 -1.926 1.627", "Si -0.966 -1.948 3.217", "O 0.265 -2.137 -0.655", "Si 0.391 -3.761 -0.254", "O -1.762 2.744 1.068", "P -0.511 2.027 1.700", "O 0.783 2.511 1.113", "O -0.676 0.506 1.607", "O -0.652 2.310 3.244", "O 0.688 -1.477 -2.946", "O 2.070 0.644 -2.186", "O -1.698 2.311 -1.575", "O 0.857 2.821 -1.440", "H 1.515 0.698 0.716", "H -2.321 -1.374 3.383", "H -0.980 -3.372 3.622", "H 0.005 -1.205 4.053", "H 0.874 -4.410 -1.496", "H 1.379 -3.964 0.826", "H -0.922 -4.332 0.115", "H -1.823 2.671 0.072", "H 0.905 2.748 -0.418", "H -0.545 3.239 3.514", "H -2.324 2.671 -2.225", "H 0.462 -1.809 -1.847", "H 1.221 -0.631 -2.868", "H 3.008 0.709 -2.430", "H -0.146 -1.256 -3.397", "H -0.121 2.670 -1.647", "H -1.796 1.341 -1.592", "H 1.368 2.023 -1.814", "H 2.035 0.255 -1.274"], "intermediate 2": ["O 2.841 0.215 -0.519", "Si 1.237 -0.049 -0.751", "F 1.417 -1.079 -2.044", "O 0.257 0.998 -1.560", "Si -0.170 2.605 -1.444", "O 1.097 1.149 0.820", "Si 2.381 1.832 1.701", "O -1.135 -2.977 -0.712", "P -0.895 -1.949 0.333", "O -2.028 -0.861 0.304", "O -0.845 -2.630 1.736", "O 0.456 -1.177 0.205", "O -1.338 -2.670 -3.200", "O -1.186 0.967 2.032", "O -1.048 -0.244 -3.714", "O -0.496 -1.001 3.772", "H 3.445 -0.217 -1.142", "H -1.144 2.800 -0.349", "H -0.793 2.950 -2.740", "H 1.034 3.434 -1.216", "H 3.137 2.743 0.824", "H 3.232 0.775 2.281", "H 1.705 2.589 2.779", "H -1.022 -1.231 4.556", "H -1.217 -1.642 -3.423", "H -0.693 -2.027 2.532", "H -1.239 -2.793 -2.173", "H -1.015 0.401 2.825", "H -0.616 -3.162 -3.631", "H -1.874 -0.095 0.934", "H -1.638 1.771 2.333", "H -1.907 0.207 -3.761", "H 0.200 1.127 1.301", "H -0.563 0.186 -2.973", "H 0.423 -0.944 4.083"], "saddle 3": ["O 2.840 0.119 0.007", "Si 1.385 -0.328 -0.570", "F 1.814 -1.600 -1.503", "O 0.619 0.561 -1.697", "Si 0.189 2.157 -1.954", "O 0.860 1.447 0.765", "Si 1.964 2.288 1.705", "O -1.142 -3.020 -0.262", "P -1.015 -1.796 0.569", "O -2.053 -0.712 0.125", "O -1.210 -2.151 2.073", "O 0.398 -1.117 0.492", "O -0.913 -3.290 -2.751", "O -1.656 1.395 1.611", "O -0.506 -1.030 -3.748", "O -1.165 -0.172 3.786", "H 3.607 -0.390 -0.301", "H -0.128 2.233 -3.397", "H 1.320 3.054 -1.640", "H -1.010 2.505 -1.165", "H 2.949 2.939 0.820", "H 2.634 1.392 2.673", "H 1.190 3.314 2.445", "H -1.780 -0.294 4.528", "H -0.715 -2.349 -3.187", "H -1.170 -1.396 2.746", "H -0.992 -3.167 -1.722", "H -2.211 2.189 1.658", "H -0.149 -3.869 -2.923", "H -2.007 0.157 0.640", "H -1.606 1.006 2.516", "H 0.083 -1.064 -4.520", "H -0.089 1.471 1.075", "H -0.041 -0.477 -3.084", "H -0.297 -0.006 4.190"], "the products' complex": ["O 1.947 0.033 -1.366", "Si 0.351 0.008 -1.545", "F 0.041 -1.084 -2.668", "O -0.279 1.400 -2.002", "Si -1.286 2.695 -2.188", "O 1.956 -2.940 0.592", "Si 0.654 -3.890 0.131", "O -2.671 -0.847 0.796", "P -1.309 -0.153 1.040", "O -1.578 1.383 0.931", "O -0.686 -0.580 2.321", "O -0.376 -0.536 -0.177", "O 2.587 1.147 1.002", "O -3.642 -0.710 -1.561", "O 0.507 2.886 1.403", "O 1.832 -0.966 2.279", "H 2.311 0.461 -0.547", "H -0.944 3.719 -1.177", "H -2.692 2.259 -2.028", "H -1.076 3.233 -3.550", "H 0.257 -3.583 -1.261", "H -0.419 -3.546 1.083", "H 1.017 -5.323 0.240", "H 1.938 -1.738 1.631", "H 1.911 1.852 1.170", "H 0.819 -0.816 2.359", "H -3.059 -1.148 -2.204", "H -3.065 -0.779 -0.153", "H 3.454 1.537 1.195", "H -0.796 1.987 1.153", "H -3.699 0.212 -1.862", "H 0.511 3.283 2.290", "H 2.775 -2.960 0.070", "H 0.509 3.638 0.787", "H 2.198 -0.133 1.816"]}, "run_times": ["search by a learned potential (OrbMol-v2) plus a model of solvation (35 atoms): 1,061 s on 32 vCPUs (AMD EPYC).", "convergence of saddles, with the descents to their ends, by B3LYP-D4 in C-PCM water, in PySCF, 7 runs (35 atoms): 1,249 to 3,769 s each on 16 vCPUs (AMD EPYC, Intel Xeon).", "relaxation of the lowest candidates by B3LYP-D4 in C-PCM water, in PySCF, 7 runs (35 atoms): 70 to 1,033 s each on 16 vCPUs (AMD EPYC, Intel Xeon).", "vibrations by B3LYP-D4 in C-PCM water, in PySCF, 7 runs (35 atoms): 1,505 to 2,136 s each on 32 vCPUs (AMD EPYC, Intel Xeon).", "def2-TZVPD single points in PySCF, in four functionals in SMD water, and in ωB97M-V also in C-PCM and a vacuum, 10 runs (35 atoms): 1,065 to 1,817 s each on 8 vCPUs (AMD EPYC, Intel Xeon).", "search by a learned potential (OrbMol-v2) plus a model of solvation, 4 runs (14 to 21 atoms): 109 to 1,065 s each on 16 vCPUs (AMD EPYC, Intel Xeon).", "relaxation of the lowest candidates by B3LYP-D4 in C-PCM water, in PySCF, 3 runs (6 to 14 atoms): 17 to 327 s each on 4 vCPUs (AMD EPYC).", "vibrations by B3LYP-D4 in C-PCM water, in PySCF, 4 runs (14 to 21 atoms): 130 to 357 s each on 16 vCPUs (AMD EPYC, Intel Xeon).", "relaxation of the lowest candidates by B3LYP-D4 in C-PCM water, in PySCF, 3 runs (16 to 21 atoms): 169 to 338 s each on 8 vCPUs (AMD EPYC, Intel Xeon).", "def2-TZVPD single points in PySCF, in four functionals in SMD water, and in ωB97M-V also in C-PCM and a vacuum, 6 runs (6 to 21 atoms): 39 to 501 s each on 4 vCPUs (AMD EPYC, Intel Xeon).", "search by a learned potential (OrbMol-v2) plus a model of solvation, 2 runs (6 to 8 atoms): 18 to 161 s each on 4 vCPUs (AMD EPYC).", "vibrations by B3LYP-D4 in C-PCM water, in PySCF, 2 runs (6 to 8 atoms): 21 to 79 s each on 4 vCPUs (AMD EPYC)."]}